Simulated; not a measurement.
{"step": "Si• + HF → Si–F + H", "site": "a dangling bond on Si, backed by two O and one Si", "place": "1.4 Å into the amorphous SiO₂ from interface 1, strained Si₀.₇₅Ge₀.₂₅(110) under SiO₂", "stack": "SiO₂ on strained Si₀.₇₅Ge₀.₂₅(110)", "series": ["a molecule that passivates one dangling bond and frees an H atom (at H123, a dangling bond on Si, backed by two O and one Si) in a stack of SiO₂ on strained Si₀.₇₅Ge₀.₂₅(110), by the molecule", "the step X• + HF → X–F + H (X is the site's own atom), at the dangling bonds in a stack of SiO₂ on strained Si₀.₇₅Ge₀.₂₅(110)", "X• + HF → X–F + H (X is the site's own atom), at the dangling bond that H123 leaves in a stack of SiO₂ on Si(110), and in stacks of the same bonding, by the channel's share of Ge"], "model": "The clean cell has 231 atoms and is 10.9 × 11.5 Å in the plane. It repeats 19 Å of Si₀.₇₅Ge₀.₂₅ and 12 Å of amorphous SiO₂, with no vacuum. In the plane the Si₀.₇₅Ge₀.₂₅ has r²SCAN's lattice constant of Si (a = 5.444 Å). The alloy has its share of Ge in each plane, at random, but its atoms that bond to the film's anions are all Si, and so are those that bear H. Its band edges are those of a 16-atom cell, which in r²SCAN lay within 0.06 eV (about 10% of the gap) of the mean of six random 64-atom ones. The film is one small, fully bonded network of about 2.3 g/cm³, which stands in for the glass. The channel's atoms with one, two and three bonds to O number 10, 1 and 0 at interface 1, and 10, 0 and 0 at interface 2. The cell has the bonds of a model of SiO₂ on Si(110). That is one of 48 networks that were annealed by switching bonds under a model of springs, with six H atoms on chosen sorts of site. The learned potential PET-MAD relaxed the lowest, and r²SCAN chose among eight for a low energy, a clean gap, a small field in the channel and a usual density. The cell was aged until 47 anneals and pushes with PET-MAD proposed nothing that r²SCAN put 0.01 eV lower. r²SCAN then relaxed its atoms and its period. A real interface has many local structures, and this is only one.", "method": "Plane-wave PAW DFT in our DFT code, with waves that fade out about a cutoff of 510 eV and end at 561, the one k-point (¼, ¼, ¼) and 0.01 eV of Gaussian smearing. A model of springs sketched routes for this step, with its possible partners and the sides from which they meet. A learned potential followed those, and proposed 3 routes. The meta-GGA r²SCAN took a single point at each one's top, and relaxed the ends of each, with all atoms free in a fixed lattice. It ran a climbing-image nudged elastic band of five inner images on 1 of them. The screened hybrid HSE06 then relaxed that route's ends and band again. The values in the double range-separated hybrid HISS and the long-range corrected hybrid LC-ωPBE are single points on HSE06's structures. The values in r²SCAN+rVV10 and the GGA RPBE are single points on r²SCAN's structures. The periodic images of each stage's fitted dipole are removed by this study's own model of layered dielectrics. Every functional's start, top and end were solved with a search for lower electronic states. This is one step at one site of one model, and another mechanism can be lower. The energies have no vibrations, tunnelling or temperature.", "known_errors": "Against 10 measured activation energies of H₂'s reaction with dangling bonds and of the H's loss, with zero-point terms, HSE06 was 0.35 eV off on average (16% of their size). That missed our marks, but beat predicting no change between like cases. The others' mean misses were: HISS 0.36 eV (17%), r²SCAN 0.39 eV (18%). At the Si and Ge of a channel, its barriers counted from H₂ in the gas were on average 0.33 eV too low (21%), and its energies to free an H atom 0.48 eV too high (18%). Some of the measured barriers count from H₂ dissolved in the oxide, which could move that first error by 0.1 eV (6%) either way. Those are all in Si, SiGe, SiC or SiO₂, and no other material's, passivant's or step's energy was checked. In 162 cases drawn at random, a wider search from another seed found a top over 0.1 eV lower in r²SCAN for 11, by up to 1.05 eV (65% of its barrier). In 124 cases, VASP's r²SCAN barrier on the same structures differed by 0.01 eV on average (0.9%). A site alone was relaxed once from the clean stack's structure, with no search for lower forms. ", "conventions": "The reaction energy is the end's less the start's. Each is this route's own local minimum, with the reactants or the products side by side, and their lowest form can lie well under it. Atoms keep their numbers in the clean stack, but for added ones and the site's own H, which follow those, and z runs across the layers. Each near atom is given in one periodic image, so a bond may cross the cell's edge. An IAO charge is an atom's charge in our DFT code's intrinsic atomic orbitals.", "bonds_in_HSE06": {"broken": ["F232–H233"], "formed": ["Si122–F232"]}, "barrier_eV": {"HSE06": 0.86, "HISS": 0.95, "LC-ωPBE": 0.81, "r²SCAN": 0.78, "r²SCAN+rVV10": 0.79, "RPBE": 0.64}, "reverse_barrier_eV": {"HSE06": 1.8, "HISS": 2.01, "LC-ωPBE": 1.88, "r²SCAN": 1.73, "r²SCAN+rVV10": 1.73, "RPBE": 1.54}, "reaction_energy_eV": {"HSE06": -0.94, "HISS": -1.06, "LC-ωPBE": -1.07, "r²SCAN": -0.95, "r²SCAN+rVV10": -0.95, "RPBE": -0.89}, "eV over the neutral dangling bond alone and HF in the gas": {"start": {"HSE06": 0.44, "HISS": 0.38, "LC-ωPBE": 0.39, "r²SCAN": 0.2, "r²SCAN+rVV10": 0.05, "RPBE": 0.88}, "top": {"HSE06": 1.3, "HISS": 1.33, "LC-ωPBE": 1.2, "r²SCAN": 0.98, "r²SCAN+rVV10": 0.83, "RPBE": 1.53}, "end": {"HSE06": -0.51, "HISS": -0.68, "LC-ωPBE": -0.68, "r²SCAN": -0.75, "r²SCAN+rVV10": -0.9, "RPBE": -0.01}}, "eV over the neutral passivated site alone and a free H atom": {"start": {"HSE06": 1.01, "HISS": 1.11, "LC-ωPBE": 1.13, "r²SCAN": 0.88, "r²SCAN+rVV10": 0.8, "RPBE": 1.07}, "top": {"HSE06": 1.87, "HISS": 2.06, "LC-ωPBE": 1.95, "r²SCAN": 1.66, "r²SCAN+rVV10": 1.59, "RPBE": 1.71}, "end": {"HSE06": 0.07, "HISS": 0.05, "LC-ωPBE": 0.06, "r²SCAN": -0.07, "r²SCAN+rVV10": -0.14, "RPBE": 0.18}}, "reaction_energy_between_the_separated_parts_eV": {"HSE06": -0.57, "HISS": -0.73, "LC-ωPBE": -0.74, "r²SCAN": -0.68, "r²SCAN+rVV10": -0.76, "RPBE": -0.19}, "agreement_of_the_functionals": {"spread_of_the_barrier": "0.31 eV, or 36% of HSE06's barrier", "all_give_the_reaction_energy_one_sign": true}, "paths": {"HSE06": {"distance_along_it_angstrom": [0.0, 0.95, 1.83, 2.71, 3.56, 4.51, 5.48], "uncorrected_energy_eV": [0.0, 0.13, 0.86, -0.12, -0.7, -0.88, -0.94], "lengths_angstrom": {"Si122–F232": [2.96, 2.78, 2.12, 1.63, 1.59, 1.59, 1.59], "F232–H233": [0.96, 0.97, 1.3, 1.84, 2.25, 2.56, 3.0]}}, "r²SCAN": {"distance_along_it_angstrom": [0.0, 0.86, 1.77, 2.66, 3.54, 4.53, 5.45], "uncorrected_energy_eV": [0.0, 0.09, 0.78, -0.12, -0.72, -0.89, -0.95], "lengths_angstrom": {"Si122–F232": [2.96, 2.81, 2.15, 1.64, 1.6, 1.59, 1.59], "F232–H233": [0.97, 0.98, 1.33, 1.84, 2.25, 2.55, 2.97]}}}, "hydrogen's_vibrations_in_r²SCAN": {"moving_atoms_with_all_others_held": ["H233"], "harmonic_modes_per_cm": {"start": [499, 644, 2930], "top": [369, 545, 1452], "end": [191, 256, 365]}, "note": "The top's unstable mode needs atoms that are held here, so it isn't among these, and the top's zero-point term keeps a mode too many.", "zero_point_energy_to_add_eV": {"barrier": {"H": -0.106, "D": -0.075}, "reverse_barrier": {"H": 0.096, "D": 0.068}, "reaction_energy": {"H": -0.202, "D": -0.143}}}, "rates": {"about": "Estimates as (kT/h) exp(−barrier/kT), with any zero-point term above, and with no entropy or tunnelling. They are for atoms that already lie as at that end, so the supply of a reactant isn't in them. A barrier under 0.15 eV has none, nor has a path with no top between its ends, or an end that is held or that lies over a dip. The isotope ratio is from the harmonic partition functions of the modes above. An error of 0.1 eV is a factor of 18 at 125 °C, and of 6 at 400 °C.", "forward at 125 °C": {"log10_per_second": {"HSE06": 3.4, "HISS": 2.2, "LC-ωPBE": 4.0, "r²SCAN": 4.4, "r²SCAN+rVV10": 4.3, "RPBE": 6.2}, "spread_in_decades": 4.0, "rate_over_that_with_D_for_every_moving_H": 2.3}, "forward at 400 °C": {"log10_per_second": {"HSE06": 7.5, "HISS": 6.8, "LC-ωPBE": 7.9, "r²SCAN": 8.1, "r²SCAN+rVV10": 8.0, "RPBE": 9.1}, "spread_in_decades": 2.3, "rate_over_that_with_D_for_every_moving_H": 1.5}, "reverse at 125 °C": {"log10_per_second": {"HSE06": -11.1, "HISS": -13.7, "LC-ωPBE": -12.1, "r²SCAN": -10.2, "r²SCAN+rVV10": -10.2, "RPBE": -7.8}, "spread_in_decades": 5.9, "rate_over_that_with_D_for_every_moving_H": 0.6}, "reverse at 400 °C": {"log10_per_second": {"HSE06": -1.0, "HISS": -2.6, "LC-ωPBE": -1.6, "r²SCAN": -0.5, "r²SCAN+rVV10": -0.5, "RPBE": 0.9}, "spread_in_decades": 3.5, "rate_over_that_with_D_for_every_moving_H": 0.8}}, "electrons_in_HSE06": {"gap of Si₀.₇₅Ge₀.₂₅, eV": 0.9, "start": {"iao_charges": {"F232": -0.48, "H233": 0.37, "Si122": 1.06}, "hirshfeld_spins": {"Si122": 0.44, "Si113": 0.11, "H233": 0.1, "F232": 0.08}, "localised orbitals over the valence edge of Si₀.₇₅Ge₀.₂₅": [{"eV": -0.57, "spin": "up", "filling": 1.0, "largest_shares": {"Si122": 0.15, "H233": 0.09, "Si113": 0.09, "Ge105": 0.04}}, {"eV": 1.35, "spin": "down", "filling": 0.0, "largest_shares": {"Si122": 0.14, "H233": 0.1, "Si113": 0.1, "Ge105": 0.05}}]}, "top": {"iao_charges": {"F232": -0.47, "H233": 0.13, "Si122": 1.29}, "hirshfeld_spins": {"F232": 0.35, "H233": 0.24, "Si122": 0.23, "O228": 0.08}, "localised orbitals over the valence edge of Si₀.₇₅Ge₀.₂₅": [{"eV": 1.59, "spin": "down", "filling": 0.0, "largest_shares": {"H233": 0.18, "F232": 0.15, "Si122": 0.07, "O228": 0.04}}]}, "end": {"iao_charges": {"F232": -0.54, "H233": 0.02, "Si122": 1.54}, "hirshfeld_spins": {"H233": 0.8}}}, "ends_in_HSE06": {"start": [{"atom": "F232", "bonds_angstrom": {"H233": 0.957}}, {"atom": "H233", "bonds_angstrom": {"F232": 0.957}}, {"atom": "Si122", "bonds_angstrom": {"O228": 1.607, "O189": 1.615, "Si113": 2.338}, "bond_angles_degrees": [113.7, 115.8, 116.7]}], "end": [{"atom": "F232", "bonds_angstrom": {"Si122": 1.589}}, {"atom": "H233", "bonds_angstrom": {}}, {"atom": "Si122", "bonds_angstrom": {"F232": 1.589, "O228": 1.606, "O189": 1.616, "Si113": 2.316}, "bond_angles_degrees": [102.1, 105.2, 106.2, 112.8, 114.2, 114.8]}]}, "near_atoms_in_HSE06_angstrom": {"start": {"H233": [-0.73, -0.39, -0.77], "F232": [-1.63, -0.54, -1.04], "Si122": [1.33, -0.35, -1.07], "O228": [2.07, 0.98, -0.55], "O189": [2.0, -1.72, -0.55], "O202": [-0.96, -2.05, 1.42], "O163": [-1.72, 0.59, 2.13], "Si130": [-2.06, -1.0, 1.98], "O193": [-1.51, 1.97, -2.01], "Si113": [0.62, -0.31, -3.3], "O175": [-3.29, -1.05, 0.92], "O207": [-3.4, 1.44, -0.26], "H129": [1.15, 0.97, 3.46], "Si154": [2.68, 2.43, -0.96], "Si118": [-0.62, 1.72, -3.36], "Si155": [-2.64, 2.61, -1.07], "O205": [-1.44, -2.9, -2.27], "Si142": [-4.01, -0.05, -0.16], "O128": [1.57, 1.83, 3.42], "Si157": [2.81, -3.0, -1.13], "Si117": [-0.5, -2.37, -3.51], "O176": [-4.13, -0.62, -1.67], "O225": [0.24, -1.1, 4.61], "O160": [3.96, 1.03, 2.5], "O226": [4.02, -2.41, -1.99], "O178": [2.84, -1.31, 4.34], "O165": [4.94, -1.35, 2.69], "Si134": [1.64, -1.23, 5.42]}, "top, those over 0.1 Å from the start": {"H233": [0.0, 0.0, 0.0], "F232": [-0.84, -0.6, -0.79], "O228": [2.19, 0.92, -0.66], "O189": [1.83, -1.75, -0.56], "O202": [-0.89, -2.13, 1.52], "O175": [-3.13, -1.08, 0.82], "H129": [1.22, 0.94, 3.37], "O128": [1.63, 1.8, 3.32], "O176": [-3.97, -0.61, -1.72], "O160": [4.04, 1.02, 2.45], "O226": [3.94, -2.3, -1.97]}, "end, those over 0.1 Å from the start": {"H233": [1.57, -0.81, 1.99], "F232": [-0.22, -0.25, -0.36], "Si122": [1.19, -0.34, -1.08], "O189": [1.87, -1.72, -0.59], "O202": [-0.86, -2.15, 1.5], "O163": [-1.61, 0.59, 2.14], "Si130": [-1.92, -1.01, 1.95], "O175": [-3.03, -1.06, 0.77], "H129": [1.31, 0.94, 3.05], "O205": [-1.43, -2.79, -2.19], "Si142": [-3.91, -0.09, -0.21], "O128": [1.67, 1.78, 3.32], "O176": [-3.94, -0.6, -1.74], "O160": [4.08, 1.03, 2.44], "O226": [3.98, -2.32, -1.98]}}, "other_routes_in_r²SCAN": ["Its start relaxed to the end's bonds, or most of the way.", "Its start relaxed to the end's bonds, or most of the way."], "run_times": ["r²SCAN relaxation in our DFT code (231 atoms): 51 s on 16 vCPUs (AMD EPYC).", "r²SCAN single point with a search for lower states in our DFT code, 6 runs (230 to 232 atoms): 155 to 591 s each on 16 vCPUs (AMD EPYC, AMD EPYC 9755, Intel Xeon).", "sketches of the reaction's routes from a model of springs: 2 s on 2 vCPUs (AMD EPYC).", "searches for saddles and their ends with a learned potential, and not DFT (232 atoms): 120 s on one shared H100.", "r²SCAN single point in our DFT code, 3 runs (232 atoms): 74 to 286 s each on 16 vCPUs (AMD EPYC, Intel Xeon).", "r²SCAN relaxation of a reaction's end in our DFT code, 10 runs (230 to 232 atoms): 76 to 1,024 s each on 16 vCPUs (AMD EPYC, AMD EPYC 9755, Intel Xeon, Intel Xeon 6975P-C).", "r²SCAN elastic band in our DFT code (232 atoms): 1,371 s on 32 vCPUs (Intel Xeon).", "HSE06 relaxation in our DFT code (231 atoms): 279 s on 16 vCPUs (AMD EPYC).", "HSE06 single point with a search for lower states in our DFT code, 2 runs (230 to 231 atoms): 31 to 38 s each on one H200.", "HSE06 relaxation of a reaction's end in our DFT code, 3 runs (231 to 232 atoms): 439 to 1,133 s each on 16 vCPUs (Intel Xeon).", "HSE06 elastic band in our DFT code (232 atoms): 229 s on one H100.", "HSE06 single point with a search for lower states in our DFT code, 3 runs (232 atoms): 745 to 1,464 s each on 32 vCPUs (Intel Xeon).", "HSE06 relaxation of a reaction's end in our DFT code (230 atoms): 17 s on one H200.", "HSE06 single point with a search for lower states in our DFT code (231 atoms): 34 s on one H100.", "HISS single point with a search for lower states in our DFT code, 2 runs (232 atoms): 905 to 1,800 s each on 32 vCPUs (AMD EPYC, Intel Xeon).", "HISS single point with a search for lower states in our DFT code, 2 runs (230 to 231 atoms): 48 to 55 s each on one H200.", "HISS single point with a search for lower states in our DFT code, 2 runs (231 to 232 atoms): 50 s each on one H100.", "RPBE single point with a search for lower states in our DFT code, 6 runs (230 to 232 atoms): 90 to 327 s each on 16 vCPUs (AMD EPYC, AMD EPYC 9755, Intel Xeon).", "r²SCAN+rVV10 single point with a search for lower states in our DFT code, 6 runs (230 to 232 atoms): 125 to 595 s each on 16 vCPUs (AMD EPYC, Intel Xeon).", "LC-ωPBE single point with a search for lower states in our DFT code, 2 runs (232 atoms): 3,591 to 3,757 s each on 32 vCPUs (Intel Xeon).", "LC-ωPBE single point with a search for lower states in our DFT code, 2 runs (230 to 231 atoms): 74 to 93 s each on one H200.", "LC-ωPBE single point with a search for lower states in our DFT code, 2 runs (231 to 232 atoms): 73 to 102 s each on one H100.", "r²SCAN displacements of hydrogen in our DFT code, 3 runs (232 atoms): 408 to 797 s each on 16 vCPUs (Intel Xeon)."]}